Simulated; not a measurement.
{"formula": "NiPdPtSn", "space_group": "P4/nmm", "property": "orbital make-up of the electronic states", "method": {"name": "r²SCAN, with Löwdin's projections of the states", "program": "our DFT code", "known_error": "In our tests on 61 crystals, our DFT code and VASP agreed within 0.05 eV on a centre and 1 point on a share nine times in ten, but another choice of orbitals often changes a share by 10 to 60% of itself, and typically moves a centre by 0.1 eV, or by 0.3 for an early metal's d and 0.7 for a metal's p."}, "notes": ["Our DFT code projects the states on free atoms' orbitals, made orthogonal by Löwdin's method, and our own script averages over energy, so counts and shares are approximate.", "A shell's centre is the mean energy of the middle 80% of its filled states, over all its element's atoms, and its marks are the means around their 10% and 90% points. Its count includes its share of the bonds, so a formally empty shell has one too.", "Energies are from the Fermi level, and states are counted down to −12 eV, or −17 for Sn 5s and Sn 5p. A shell may have gaps between its marks, so its centre is a mean and needn't be a level. Weight in a distant band can pull a mark far out, and the centre too.", "Densities of states are of both spins, and are converged to about 5%, except beside narrow peaks and in dips. Those at the Fermi level are averaged over about 0.1 eV, so beside a steep edge they take in its tail.", "The rest of the states lies in shells that aren't named, such as most elements' outer s, or in no orbital, as between the atoms. Most metals' empty p shells aren't projected on, so their neighbours' counts and shares take in part of that weight.", "These states are calculated without spin–orbit coupling, which would split Pt 5d and Sn 5p."], "structure": {"origin_choice": 2, "cell": {"a": 4.024, "c": 7.437}, "sites": [["Ni", "2a", 0.75, 0.25, 0], ["Pd", "2b", 0.75, 0.25, 0.5], ["Pt", "2c", 0.25, 0.25, 0.2232], ["Sn", "2c", 0.25, 0.25, 0.761]], "relaxed_in": "r²SCAN", "starting_structure": "a calculated one from the Alexandria database"}, "values": {"filled_shells": {"Ni 3d": {"electrons_per_atom": 8.9, "centre_eV": -1.62, "lower_mark_eV": -3.7, "upper_mark_eV": -0.5}, "Pd 4d": {"electrons_per_atom": 9.4, "centre_eV": -3.07, "lower_mark_eV": -5.1, "upper_mark_eV": -1.3}, "Pt 5d": {"electrons_per_atom": 9.1, "centre_eV": -3.29, "lower_mark_eV": -5.3, "upper_mark_eV": -0.8}, "Sn 5s": {"electrons_per_atom": 1.4, "centre_eV": -8.59, "lower_mark_eV": -10.3, "upper_mark_eV": -2.8}, "Sn 5p": {"electrons_per_atom": 2.7, "centre_eV": -4.55, "lower_mark_eV": -6.8, "upper_mark_eV": -1.3}}, "states_at_the_fermi_level_per_eV_per_atom": 0.47, "mean_states_per_eV_per_atom_in_ranges_from_the_fermi_level": {"−1.5 to 0 eV": 1.39, "−0.3 to 0 eV": 0.54, "0 to 0.3 eV": 0.44, "0 to 1.5 eV": 0.4}, "shares_at_the_fermi_level_percent": {"Ni 3d": 35, "Pt 5d": 21, "Sn 5p": 16, "Pd 4d": 14, "Sn 5s": 3, "the rest": 11}, "states_at_the_fermi_level_per_eV_per_atom_of_its_element": {"Ni 3d": 0.66, "Pd 4d": 0.25, "Pt 5d": 0.39, "Sn 5s": 0.054, "Sn 5p": 0.3}}, "ground_state": {"method": "r²SCAN", "program": "our DFT code", "energy_above_hull_meV_per_atom": 89, "magnetic_order": "none"}, "notes_on_the_results": {"notes": ["Within 1.5 eV of the Fermi level the density of states, per eV and atom and averaged over about 0.1 eV, is highest (2.41) at the lower end of that range. Within 1.5 eV of the Fermi level it is lowest (0.34) at the upper end of that range."]}, "run_times": {"this_property": ["Our DFT code, r²SCAN single point with density of states (8 atoms, 405 k-points, 2,304-point k-mesh for the density of states): 97 s on 4 vCPUs (Intel Xeon)."]}}